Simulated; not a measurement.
{"formula": "Mg2Zr3Pd3", "space_group": "P6_3/mcm", "property": "electric field gradients and quadrupole couplings", "method": {"name": "r²SCAN", "program": "our DFT code", "known_error": "In our tests on 74 crystals, 83 quadrupole couplings of various elements lay typically 10% from the measured ones, and within 25% four times in five, though small ones can be far off."}, "notes": ["The gradients are for atoms at rest. Vzz is the tensor's principal value of largest size. A coupling is the size of eQVzz/h, for the isotope's tabulated quadrupole moment Q (Stone, IAEA, INDC(NDS)-0833, 2021).", "The gradient at Pd is what is left of large parts that cancel. In our repeats of gradients over 0.3 × 10²¹ V/m² that passed our other checks, our DFT code's and VASP's sizes differed by over a quarter at 3 of 36 sites of Pd and 12 of 55 of Pt."], "caution": "Some of these results are doubtful; see the notes after them.", "values": {"sites": {"Mg": {"Vzz_1e21_V_per_m2": 0.14, "asymmetry": 0.0, "Vzz_axis": "along c (towards a neighbouring Mg)", "isotope": "25Mg", "quadrupole_coupling_size_MHz": 0.68, "highest_NQR_line_MHz": 0.204}, "Zr": {"Vzz_1e21_V_per_m2": -2.99, "asymmetry": 0.75, "isotope": "91Zr", "quadrupole_coupling_size_MHz": 12.7, "highest_NQR_line_MHz": 3.51}, "Pd": {"Vzz_1e21_V_per_m2": -3.98, "asymmetry": 0.07, "isotope": "105Pd", "quadrupole_coupling_size_MHz": 63.5, "highest_NQR_line_MHz": 19.0}}}, "structure": {"cell": {"a": 7.972, "c": 5.473}, "sites": [["Mg", "4d", "1/3", "2/3", 0], ["Zr", "6g", 0.2487, 0, 0.25], ["Pd", "6g", 0.6038, 0, 0.25]], "relaxed_in": "r²SCAN", "starting_structure": "a guess, made by putting other elements into another crystal's structure, and relaxing or resizing it with learned potentials"}, "ground_state": {"method": "r²SCAN", "program": "our DFT code", "energy_above_hull_meV_per_atom": 2, "magnetic_order": "none"}, "notes_on_the_results": {"notes": ["At Zr and Pd, a coarser mesh of k-points may change the gradient by up to a quarter, or by 0.04 × 10²¹ V/m² where it is small."]}, "run_times": {"this_property": ["Our DFT code, r²SCAN single point with electric field gradients (16 atoms, 768 k-points): 15 s on 16 vCPUs (AMD EPYC).", "Our DFT code, r²SCAN single point with electric field gradients (16 atoms, 441 k-points): 28 s on 4 vCPUs (AMD EPYC).", "Together these used 5.9 vCPU-minutes."]}}